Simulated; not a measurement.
{"title": "On β-ZrF₄(100) with one added ZrF₄ unit, one Zr atom takes 1 OH in exchange for the surface's halide", "sort": "ligand exchange", "process": "A model of a step in thermal atomic layer etching. Materials and reagents are varied systematically, so this pair needn't be a known or workable etch.", "surface": "β-ZrF₄(100) with one added ZrF₄ unit. The reacting atom is the added Zr. As prepared it has 6 F as neighbours, of which 2 F are terminal. But the starting surface here is a rebuilt form that a search found, 0.06 eV below the prepared one in r²SCAN+rVV10, in which the Zr atom has 6 F as neighbours.", "notation": "Each energy is that of its equation's right side less the left, so it's negative where energy is released. What isn't in square brackets is a gas.", "series": [{"series": "On fluorides and fluorinated surfaces, a metal atom takes 1 OH in exchange for the surface's halide", "what_changes": "the surface", "here": "β-ZrF₄(100) with one added ZrF₄ unit"}, {"series": "On β-ZrF₄(100) with one added ZrF₄ unit, one Zr atom takes 1 of an anionic ligand in exchange for the surface's halide", "what_changes": "the ligand", "here": "OH"}, {"series": "On β-ZrF₄(100) with one added ZrF₄ unit, one Zr atom takes one OH after another", "what_changes": "their number", "here": 1}], "method": {"slab": "The slab was cut from the crystal, at r²SCAN+rVV10's lattice, as a stoichiometric and nonpolar one whose ending the learned potential PET-MAD chose. Both its sides were relaxed in r²SCAN+rVV10 before its lowest atoms were held. One formula unit was then put on top, in the lowest place that the potential found, as a model of a rough surface. A search with that potential then led to a lower form of its top, which DFT confirmed and relaxed. For this record DFT relaxed all but the 54 held atoms of the slab's 165 (Zr₃₃F₁₃₂), in a periodic cell of 12.59 by 12.59 Å at 75° (1.54 nm²) that is 35 Å high.", "dft": "Plane-wave PAW DFT in our DFT code, with a cutoff of 570 eV (around which the plane waves fade out), the Γ point alone, Gaussian smearing of 0.02 eV and a dipole correction. Each gas is one molecule in a box, at the same cutoff. Structures were converged on r²SCAN+rVV10's own forces, to 0.03 eV/Å unless a doubt says otherwise, by our optimiser, in which a learned potential only chooses the next point. Each energy is then a single point with a search for lower electronic states, magnetic ones included. The values in HSE06-D3(BJ), rev-vdW-DF2, RPBE and ωB97M-V are such single points on r²SCAN+rVV10's structures, and not those methods' own minima or saddles. RPBE has no dispersion term, so can put a state that dispersion binds, as it does a large adsorbed molecule, far too high.", "search": "Each changed surface was searched with the potential PET-MAD-S 1.6, learned from r²SCAN without spin, with D3(BJ) added, in 144 to 480 relaxations from random starts, short hot dynamics, ligands placed anew and hops of anions. Only forms in which every ligand is whole and bonded to the reacting atom, and no other metal atom has moved by over 1.6 Å, were counted. Those counts include a deeper search, from new starts and with more moves of anions, for the surface without its Zr atom and 4 F. The vacancy was also searched without the limit on moves, which gained 0.1 eV at most. More starts were then made from these states' forms and their relatives' (with other ligands, or more or fewer, on this slab or a like one), and most were first relaxed and ranked with a second learned potential. Such a start led DFT to the given form of [the starting surface] and [the surface with 1 OH on its Zr atom and 1 F fewer]. This record's counts and times leave out that ranking, and the starts that weren't kept. Molecules' shapes and spins were searched with the learned potential OrbMol-v2. DFT relaxed the lowest one or few of each, and its own lowest is given. A lower form may exist.", "crystal": "The bulk crystal is ZrF₄ in the space group C2/c, relaxed in r²SCAN+rVV10, with a 3×3×4 mesh of k-points."}, "known_errors": ["This sort missed our check against the temperatures at which chlorosilanes and TiCl₄ begin to etch fluoride powders, which tests only an order. Over 17 cases, the energy of an atom's whole removal from one flat face in r²SCAN+rVV10 put 28 of 38 like pairs (74%) in the measured order, where the mark was 75% and chance gives 50%. Those cases rest on seven slabs, and no other ligand or sort of surface was tested.", "A search with twice the effort and another seed led DFT to a form of one of the changed surfaces over 0.1 eV lower in 11 of 46 repeated cases (by up to 1.33 eV). Those repeats were made without any deeper search. On halides, slabs with 1.5 to 2.1 times the atoms changed 12 cases' energies by 0.076 eV on average (2.1% of their mean size), and by at most 0.22. VASP, on the same structures and where it found the same total moments, changed 26 cases' energies by 0.035 eV on average (1.3% of their mean size), and by at most 0.18. A finer k-mesh changed 24 cases' energies by 0.007 eV on average (0.2% of their mean size), and by at most 0.08.", "With two or more ligands on the atom, one search alone can miss a far lower form. ", "Molecules and crystals passed our check of the changes between like cases, against measured or tabulated enthalpies, which include the vibrations that these energies lack. r²SCAN+rVV10's mean errors, with their shares of the enthalpies' mean size, were 0.17 eV (5%) for 19 sublimations of halides, 0.10 eV (9%) for 13 gaseous dimers and adducts, 0.31 eV (33%) for 9 gas reactions that each exchange two to four F for Cl (half of it from InF₃ alone) and 0.33 eV (35%) for 4 reactions that form gaseous acetylacetonates. In the first two groups its values mostly lie above the enthalpies. On r²SCAN+rVV10's structures the four shares were 4, 8, 50 and 52% in HSE06-D3(BJ); 11, 10, 39 and 46% in rev-vdW-DF2; 43, 42, 41 and 53% in RPBE; 4, 5, 35 and 24% in ωB97M-V.", "Energies are electronic ones, extrapolated to no smearing, with no zero-point, thermal or entropy terms and no spin–orbit coupling. They hold for this slab and coverage, and the slab's size wasn't varied for this case.", "These are differences between minima. No barrier was calculated, nor any decomposition of the ligands, and each gas is the one written molecule, though some would condense or form larger ones."], "values": [{"quantity": "energy to take up the last ligand from its acid", "definition": "[the starting surface] + H₂O → [the surface with 1 OH on its Zr atom and 1 F fewer] + HF", "eV": {"r²SCAN+rVV10": 0.15, "HSE06-D3(BJ)": 0.16, "rev-vdW-DF2": 0.14, "RPBE": 0.36, "ωB97M-V": 0.12}, "agreement": "The 4 methods with dispersion agree on the sign, and span 0.04 eV, or 27% of r²SCAN+rVV10's value. RPBE, without dispersion, has the same sign as r²SCAN+rVV10."}, {"quantity": "energy for the atom to leave with its ligands", "definition": "[the surface with 1 OH on its Zr atom and 1 F fewer] → [the surface without its Zr atom and 4 F] + ZrF₃(OH)", "eV": {"r²SCAN+rVV10": 2.47, "HSE06-D3(BJ)": 1.85, "rev-vdW-DF2": 1.57, "RPBE": -0.66, "ωB97M-V": 2.47}, "agreement": "The 4 methods with dispersion agree on the sign, and span 0.90 eV, or 36% of r²SCAN+rVV10's value. RPBE, without dispersion, has the opposite sign to r²SCAN+rVV10."}, {"quantity": "energy for the atom to leave as its plain halide", "definition": "[the starting surface] → [the surface without its Zr atom and 4 F] + ZrF₄", "eV": {"r²SCAN+rVV10": 2.1, "HSE06-D3(BJ)": 1.54, "rev-vdW-DF2": 1.21, "RPBE": -0.87, "ωB97M-V": 2.12}, "agreement": "The 4 methods with dispersion agree on the sign, and span 0.91 eV, or 43% of r²SCAN+rVV10's value. RPBE, without dispersion, has the opposite sign to r²SCAN+rVV10."}, {"quantity": "energy of the whole removal from this site", "definition": "[the starting surface] + H₂O → [the surface without its Zr atom and 4 F] + ZrF₃(OH) + HF", "eV": {"r²SCAN+rVV10": 2.62, "HSE06-D3(BJ)": 2.02, "rev-vdW-DF2": 1.71, "RPBE": -0.31, "ωB97M-V": 2.59}, "agreement": "The 4 methods with dispersion agree on the sign, and span 0.91 eV, or 35% of r²SCAN+rVV10's value. RPBE, without dispersion, has the opposite sign to r²SCAN+rVV10."}, {"quantity": "energy of the whole removal from the bulk crystal", "definition": "[one Zr atom's share of the bulk crystal] + H₂O → ZrF₃(OH) + HF", "eV": {"r²SCAN+rVV10": 3.12, "HSE06-D3(BJ)": 2.76, "rev-vdW-DF2": 2.39, "RPBE": 0.94, "ωB97M-V": 3.1}, "agreement": "The 4 methods with dispersion agree on the sign, and span 0.73 eV, or 23% of r²SCAN+rVV10's value. RPBE, without dispersion, has the same sign as r²SCAN+rVV10."}], "notes": ["HSE06-D3(BJ), rev-vdW-DF2 and above all RPBE put the prepared surface below the rebuilt one, which shifts their values wherever only one side is rebuilt.", "With 1 OH, 1 of the surface's own F has gone to a new site, and that state's energy includes this, on which the methods can differ much."], "states": {"about": "All of these are r²SCAN+rVV10's, unless a key names another method. An atom's number is its place in the cell, and a bonded neighbour is any atom within about 1.3 times the sum of the covalent radii. A slab's gap and edges are those of the whole thin slab at its k-points, surface states and underside included, so they aren't the material's own. Where a molecule has no bound empty level, its LUMO is a state of its box. The dipole is the whole cell's, and is positive where its positive end is on top. Numbers differ from state to state. Positions are those of the reacting atom, its ligands and their bonded neighbours, or of the atoms around a vacancy, with the vacuum along +z.", "each": [{"state": "the starting surface", "formula": "Zr₃₃F₁₃₂", "other_starts_relaxed_by_dft_lie_higher_by_eV": [0.06], "bonded_neighbours_Å": {"Zr161": "F164 1.88, F146 2.00, F165 2.04, F162 2.07, F141 2.07, F163 2.08"}, "bonds_that_tie_it_to_the_surface_Å": {"Zr161": [2.0, 2.04, 2.07, 2.07, 2.08]}, "bader_charges_e": {"Zr161": 2.88}, "gap_eV": {"r²SCAN+rVV10": 5.35, "HSE06-D3(BJ)": 6.89}, "band_edges_from_the_vacuum_eV": {"r²SCAN+rVV10": {"highest_filled": -10.2, "lowest_empty": -4.84}, "HSE06-D3(BJ)": {"highest_filled": -11.37, "lowest_empty": -4.48}}, "dipole_e_Å": 0.36, "positions_Å": "F141 9.02 8.54 17.37; F146 10.94 7.50 18.76; Zr161 9.47 8.69 19.39; F162 7.69 9.72 19.18; F163 10.50 10.39 18.79; F164 9.75 8.88 21.24; F165 8.31 7.00 19.41"}, {"state": "the surface with 1 OH on its Zr atom and 1 F fewer", "formula": "Zr₃₃HOF₁₃₁", "other_starts_relaxed_by_dft_lie_higher_by_eV": [0.13, 0.22, 0.25, 0.31], "bonded_neighbours_Å": {"Zr160": "F163 1.88, F162 1.98, F164 2.04, F141 2.11, F146 2.11, O165 2.16"}, "bonds_that_tie_it_to_the_surface_Å": {"Zr160": [1.98, 2.04, 2.11, 2.11]}, "ligands'_bonds_to_metal_atoms_Å": ["OH: O165–Zr26 2.17, O165–Zr160 2.16"], "rise_from_its_starting_place_Å": -0.01, "bader_charges_e": {"Zr160": 2.86, "O165": -1.28, "sum over the ligands": -0.65}, "gap_eV": {"r²SCAN+rVV10": 5.56, "HSE06-D3(BJ)": 7.01}, "band_edges_from_the_vacuum_eV": {"r²SCAN+rVV10": {"highest_filled": -10.28, "lowest_empty": -4.71}, "HSE06-D3(BJ)": {"highest_filled": -11.35, "lowest_empty": -4.35}}, "dipole_e_Å": 0.46, "positions_Å": "Zr26 12.41 7.21 16.97; F141 7.78 9.51 19.07; F146 9.00 7.81 17.41; Zr160 9.53 8.37 19.38; F162 10.28 10.10 18.77; F163 9.80 8.42 21.24; F164 8.25 6.79 19.54; O165 11.31 7.27 18.84; H166 11.38 6.40 19.28"}, {"state": "H₂O", "formula": "H₂O", "bonded_neighbours_Å": {"H1": "O2 0.96"}, "bader_charges_e": {"H1": 0.57, "O2": -1.14}}, {"state": "HF", "formula": "HF", "bonded_neighbours_Å": {"H1": "F2 0.92"}, "bader_charges_e": {"H1": 0.72, "F2": -0.72}}, {"state": "the surface without its Zr atom and 4 F", "formula": "Zr₃₂F₁₂₈", "other_starts_relaxed_by_dft_lie_higher_by_eV": [0.28], "bonded_neighbours_Å": {"F141": "Zr21 1.88", "F160": "Zr23 1.87", "Zr21": "F141 1.88, F142 1.91, F114 2.12, F111 2.14, F127 2.17, F110 2.21, F128 2.25", "Zr30": "F147 1.87, F128 2.02, F117 2.04, F134 2.04, F139 2.05, F109 2.12", "Zr26": "F148 1.87, F118 2.07, F122 2.08, F120 2.08, F125 2.10, F126 2.15, F121 2.20", "Zr22": "8 F at 2.07 to 2.14"}, "gap_eV": {"r²SCAN+rVV10": 5.56, "HSE06-D3(BJ)": 7.06}, "dipole_e_Å": 0.02, "positions_Å": "Zr21 5.99 9.62 17.95; Zr22 8.85 8.41 15.14; Zr26 12.36 7.21 17.04; Zr30 7.30 5.73 17.91; F141 6.92 10.15 19.50; F160 11.33 11.30 18.92"}, {"state": "ZrF₃(OH)", "formula": "ZrHOF₃", "bonded_neighbours_Å": {"Zr1": "O5 1.91, F4 1.91, F3 1.91, F2 1.91"}, "bader_charges_e": {"Zr1": 2.74, "F2": -0.7, "F3": -0.7, "F4": -0.7, "O5": -1.26}, "homo_lumo_gap_eV": {"r²SCAN+rVV10": 7.45, "HSE06-D3(BJ)": 8.77}, "positions_Å": "Zr1 8.26 7.71 8.28; F2 9.33 6.33 7.52; F3 6.67 6.94 8.99; F4 9.23 8.54 9.70; O5 7.82 9.01 6.96; H6 7.62 9.66 6.29"}, {"state": "ZrF₄", "formula": "ZrF₄", "bonded_neighbours_Å": {"Zr1": "F5 1.90, F3 1.90, F2 1.90, F4 1.90"}, "bader_charges_e": {"Zr1": 2.75, "F5": -0.69}}]}, "run_times": ["r²SCAN+rVV10 relaxation in our DFT code, with the learned potential PET-MAD choosing the steps, 11 runs (160 to 166 atoms): 61 to 198 s each on 16 vCPUs (AMD EPYC, AMD EPYC 9755, Intel Xeon).", "r²SCAN+rVV10 single point in our DFT code, with a search for lower electronic states, 11 runs (160 to 166 atoms): 142 to 573 s each on 16 vCPUs (AMD EPYC, AMD EPYC 9755, Intel Xeon, Intel Xeon 6975P-C, Intel Xeon Platinum 8259CL).", "search for low forms with the learned potential PET-MAD and D3(BJ), 5 runs (160 to 166 atoms): 2,560 to 4,687 s each on 16 vCPUs (AMD EPYC, Intel Xeon).", "search for low forms with the learned potential PET-MAD and D3(BJ) (165 atoms): 3,458 s on 32 vCPUs (AMD EPYC).", "rev-vdW-DF2 single point in our DFT code, with a search for lower electronic states, 4 runs (160 to 166 atoms): 96 to 273 s each on 16 vCPUs (AMD EPYC, AMD EPYC 9755).", "RPBE single point in our DFT code, with a search for lower electronic states, 4 runs (160 to 166 atoms): 77 to 146 s each on 16 vCPUs (AMD EPYC, AMD EPYC 9755).", "HSE06-D3(BJ) single point in our DFT code, with a search for lower electronic states, 2 runs (165 to 166 atoms): 23 to 25 s each on one H100.", "ωB97M-V single point in our DFT code, with a search for lower electronic states, 2 runs (165 to 166 atoms): 79 to 90 s each on one H100.", "search for a molecule's low forms with the learned potential OrbMol-v2, 4 runs (2 to 6 atoms): 8 to 18 s each on 8 vCPUs (AMD EPYC, Intel Xeon).", "r²SCAN+rVV10 relaxation of a molecule in our DFT code, with the learned potential OrbMol-v2 choosing the steps, 4 runs (2 to 6 atoms): 12 to 52 s each on 16 vCPUs (AMD EPYC, Intel Xeon).", "r²SCAN+rVV10 single point of a molecule in our DFT code, with a search for lower electronic states, 4 runs (2 to 6 atoms): 32 to 71 s each on 8 vCPUs (AMD EPYC).", "rev-vdW-DF2 single point of a molecule in our DFT code, with a search for lower electronic states, 4 runs (2 to 6 atoms): 18 to 35 s each on 8 vCPUs (AMD EPYC).", "RPBE single point of a molecule in our DFT code, with a search for lower electronic states, 4 runs (2 to 6 atoms): 9 to 38 s each on 8 vCPUs (AMD EPYC, Intel Xeon).", "HSE06-D3(BJ) single point of a molecule in our DFT code, with a search for lower electronic states, 2 runs (2 to 3 atoms): 19 to 20 s each on 8 vCPUs (AMD EPYC).", "ωB97M-V single point of a molecule in our DFT code, with a search for lower electronic states, 2 runs (2 to 3 atoms): 66 s each on 8 vCPUs (AMD EPYC).", "HSE06-D3(BJ) single point in our DFT code, with a search for lower electronic states, 2 runs (160 atoms): 21 to 22 s each on one H200.", "ωB97M-V single point in our DFT code, with a search for lower electronic states, 2 runs (160 atoms): 59 to 61 s each on one H200.", "HSE06-D3(BJ) single point of a molecule in our DFT code, with a search for lower electronic states (6 atoms): 9 s on one H100.", "ωB97M-V single point of a molecule in our DFT code, with a search for lower electronic states (6 atoms): 16 s on one H100.", "HSE06-D3(BJ) single point of a molecule in our DFT code, with a search for lower electronic states (5 atoms): 12 s on one H200.", "ωB97M-V single point of a molecule in our DFT code, with a search for lower electronic states (5 atoms): 14 s on one H200.", "r²SCAN+rVV10 single point of the bulk crystal in our DFT code, with a search for lower electronic states (30 atoms): 18 s on 16 vCPUs (AMD EPYC).", "rev-vdW-DF2 single point of the bulk crystal in our DFT code, with a search for lower electronic states (30 atoms): 11 s on 16 vCPUs (AMD EPYC).", "RPBE single point of the bulk crystal in our DFT code, with a search for lower electronic states (30 atoms): 10 s on 16 vCPUs (AMD EPYC).", "HSE06-D3(BJ) single point of the bulk crystal in our DFT code, with a search for lower electronic states (30 atoms): 23 s on one H200.", "ωB97M-V single point of the bulk crystal in our DFT code, with a search for lower electronic states (30 atoms): 36 s on one H200."]}